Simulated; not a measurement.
{"formula": "Fe2SiO4", "space_group": "Pnma", "property": "the elastic constants, and the bulk, shear and Young's moduli", "method": {"name": "small strains, starting from the crystal as relaxed in r²SCAN", "program": "VASP 6.6.1", "run_in": "r²SCAN", "as_run": ["VASP strained the relaxed crystal, in r²SCAN."], "in_general": "The cell is strained slightly along each independent direction, its atoms are relaxed, and the elastic constants are read from the stresses, in the ground state's own method and magnetic order. The moduli are Hill's means for a dense polycrystal at 0 K. They say how a perfect crystal gives at first, and nothing of when it yields or breaks. Our DFT code, VASP or ABINIT gives the forces and stresses, and our own scripts fit the constants to them. Outside our DFT code they also relax the atoms, and they correct VASP's stress for its cutoff."}, "notes": ["VASP strained the relaxed crystal, in r²SCAN."], "structure": {"cell": {"a": 10.423, "b": 6.054, "c": 4.82}, "sites": [["Fe", "4a", 0, 0, 0], ["Fe", "4c", 0.2199, 0.25, 0.4854], ["Si", "4c", 0.4021, 0.25, 0.9324], ["O", "4c", 0.0468, 0.25, 0.7081], ["O", "4c", 0.4093, 0.25, 0.27], ["O", "8d", 0.1668, 0.5346, 0.2918]], "relaxed_in": "r²SCAN", "starting_structure": "a measured one from the Crystallography Open Database"}, "values": {"bulk_modulus_in_GPa": null, "shear_modulus_in_GPa": null, "Young's_modulus_in_GPa": null}, "notes_on_the_results": {"notes": ["Stiffness: no result. A strained cell's calculation didn't finish."]}, "run_times": {"this_calculation": ["The learned potential PET-OMat, finite-difference Hessian to precondition DFT's relaxation, 3 runs (28 atoms): 12 to 13 s each on 4 vCPUs (AMD EPYC), summing to 38 s.", "VASP, r²SCAN relaxation in a fixed cell for the elastic constants, unfinished (28 atoms, 720 k-points, spin-polarised): 5.0 h on 32 vCPUs (AMD EPYC).", "Together these used 160 vCPU-hours."]}}